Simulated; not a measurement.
{"material": "amorphous Al₆₃P₃₀Si₇ oxide", "nominal_atomic_percent": {"Al": 22.22, "O": 64.73, "P": 10.58, "Si": 2.47}, "how_its_cells_were_made": "The learned potential PET-MAD-S 1.6 cooled 6 melts of about 100 atoms (starting temperature 3600 to 4100 K) at 79 to 90 K/ps, with its pressure corrected to DFT's, to 45% of their starting temperature, and then to 300 K in a few ps. VASP, in r²SCAN+rVV10 without spin, then relaxed each glass's atoms and volume at 0 K. Springs kept the hot anions from pairing. So fast a quench leaves more disorder than a real glass has, and the composition may really crystallise or unmix.", "cell": "Number 3 of 6. One cell's values scatter about the glass's.", "atoms_in_the_cell": {"Al": 23, "O": 66, "P": 11, "Si": 2}, "structure": {"method": "A learned potential's quench, last relaxed in r²SCAN+rVV10 by our DFT code.", "cubic_cell_side_angstrom": 10.559, "positions_angstrom": {"Al": [[0.48, 3.24, 7.39], [8.65, 8.35, 10.16], [10.52, 0.56, 10.02], [3.59, 7.45, 10.49], [1.25, 5.87, 1.19], [0.33, 7.39, 3.63], [1.52, 1.82, 2.36], [4.01, 10.46, 0.13], [0.25, 6.06, 6.65], [7.87, 2.43, 6.68], [5.3, 9.83, 3.42], [6.25, 8.52, 9.23], [4.37, 4.66, 5.23], [5.06, 8.61, 6.49], [9.24, 4.94, 2.24], [1.78, 8.17, 6.33], [5.62, 2.68, 9.35], [9.2, 1.49, 1.47], [0.78, 8.07, 9.35], [7.26, 3.29, 1.68], [7.12, 5.38, 10.27], [7.37, 8.16, 4.66], [8.34, 2.89, 9.18]], "O": [[6.91, 3.36, 10.49], [0.44, 1.31, 1.08], [4.41, 5.37, 6.84], [10.55, 6.14, 2.46], [9.03, 3.13, 2.07], [4.55, 5.97, 3.96], [7.31, 1.8, 5.1], [4.36, 2.43, 8.1], [0.29, 4.94, 8.19], [7.1, 6.45, 4.95], [0.54, 4.46, 5.78], [5.29, 0.94, 4.02], [5.71, 8.8, 4.89], [3.64, 9.14, 3.37], [2.28, 4.51, 0.61], [7.22, 9.66, 10.48], [0.97, 7.07, 5.22], [0.98, 7.33, 7.67], [1.93, 9.38, 8.76], [4.29, 4.5, 2.09], [8.24, 0.57, 7.28], [8.87, 8.14, 1.38], [8.89, 5.0, 4.02], [8.08, 9.04, 5.97], [7.62, 4.2, 6.04], [5.49, 0.99, 10.15], [6.32, 3.08, 3.12], [1.93, 2.93, 8.43], [4.38, 3.44, 10.43], [3.06, 2.39, 1.73], [7.62, 5.14, 1.46], [1.03, 9.79, 6.42], [4.43, 6.9, 1.47], [8.52, 4.73, 9.31], [9.1, 1.6, 10.16], [6.93, 2.56, 8.17], [5.63, 7.34, 7.76], [3.42, 8.38, 6.44], [9.26, 8.25, 3.79], [4.56, 8.86, 9.93], [7.37, 1.33, 1.52], [3.79, 6.35, 9.11], [8.09, 8.79, 8.4], [1.96, 0.41, 3.26], [7.12, 7.17, 10.07], [2.78, 4.05, 4.86], [9.38, 2.82, 7.63], [10.44, 4.95, 0.4], [5.18, 3.13, 5.26], [6.1, 9.71, 7.52], [1.81, 7.24, 0.08], [5.89, 5.08, 8.89], [2.95, 1.11, 9.81], [7.21, 9.12, 3.05], [2.67, 9.78, 1.14], [1.21, 2.26, 5.94], [0.48, 0.78, 8.34], [9.83, 7.02, 9.56], [2.42, 6.12, 2.64], [5.25, 10.27, 1.62], [10.21, 9.38, 10.02], [9.12, 6.19, 6.26], [1.25, 8.63, 2.83], [0.94, 3.05, 3.54], [2.77, 0.74, 7.4], [9.29, 10.43, 2.4]], "P": [[8.19, 5.4, 5.32], [3.02, 1.89, 8.49], [6.04, 2.22, 4.36], [1.4, 3.42, 4.97], [2.39, 9.62, 2.65], [8.7, 9.05, 2.56], [1.5, 10.41, 7.71], [3.46, 3.67, 1.01], [4.91, 5.98, 8.14], [7.7, 9.75, 7.25], [3.92, 5.97, 2.58]], "Si": [[9.97, 5.4, 9.49], [6.47, 0.3, 0.69]]}}, "density": {"method": "The volume that VASP's r²SCAN+rVV10 gave after the learned potential's quench.", "known_error": "It was 4% from the measured density (root mean square) in 45 oxide glasses and dense films.", "g_per_cm3": 2.92}, "thermal_conductivity": {"method": "Calculated by the harmonic theory of Allen and Feldman, in r²SCAN+rVV10 without spin, by our plane-wave PAW DFT code. That relaxed the cell's atoms again at its volume, to 0.003 eV/Å, and found its force constants by perturbation theory, at 500 eV and Γ. They were interpolated to 4×4×4 wavevectors, with the long-ranged forces of the Born charges. A mode's diffusivity sums its couplings to the others by the heat flux, and we gave that sum's delta function a Gaussian's standard deviation of 1.5 meV, which is four spacings of the lower half of the modes. The modes have Bose–Einstein statistics, and the structure is frozen at every temperature. Anharmonicity, the long free paths of sound waves, any electrons' heat and a film's interfaces are left out.", "known_error": "It usually reads low, and it failed its check on films. For about 55 bulk oxide glasses at room temperature, it gave a median 0.8 of the measured value, and 0.65 to 1.1 for eight in ten. About a quarter of those were measured as diffusivities, which we multiplied by our own heat capacities. For 19 oxide and nitride films the median was 0.8 too, but that range was 0.5 to 1.6, and it predicted the changes between one laboratory's films no better than assuming none. In–Zn and In–Ga–Zn oxides read 0.45 to 0.75, and no oxide of Hf or Zr could be checked. Other temperatures are nearly unchecked, and the cold values can be much lower still, as Si₃N₄'s was at 100 K.", "at_300_k_w_per_m_k": 1.07, "along_x_y_and_z_at_300_k_w_per_m_k": [1.08, 1.08, 1.05], "by_temperature_w_per_m_k": {"100 K": 0.459, "150 K": 0.684, "200 K": 0.853, "250 K": 0.978, "300 K": 1.07, "400 K": 1.19, "500 K": 1.26, "600 K": 1.31}}, "dielectric_response": {"method": "Perturbation theory in r²SCAN+rVV10 by our DFT code, on a shifted 2×2×2 mesh, with the ions' part from the harmonic modes at Γ. One soft mode can dominate that part in a cell.", "known_error": "These weren't themselves checked against measurements. In 356 oxide cells both constants were a median 2% above those of a method in VASP, whose static constant erred by about 25% against measured oxides. That one was 1.6 to 1.8 times too high for five of nine films with much La or Zr, and only 0.4 to 0.6 of the four highest measured constants, those of Nb₂O₅, SrTa₂O₆, LaLuO₃ and a bismuth borate.", "electronic_dielectric_constant": 2.55, "static_dielectric_constant": 6.04, "mean_born_charges_e": {"Al": 2.88, "O": -1.68, "P": 3.48, "Si": 3.05}}, "run_times": ["r²SCAN+rVV10 relaxation, perturbation theory with a field and Allen–Feldman sums in our DFT code (102 atoms): 347 s on 16 vCPUs (AMD EPYC)."]}